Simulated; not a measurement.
{"formula": "CaYCuSeS2", "space_group": "Cmcm", "property": "quasiparticle band gap", "method": {"name": "G₀W₀ from r²SCAN with the DFT code's correction for the incomplete basis, without phonons or spin–orbit coupling, but for the values that name the coupling", "program": "The DFT code, with the basis correction from", "known_error": "In our tests on 40 compounds of Cu, G₀W₀ from r²SCAN with the basis correction and the self-energy's diagonal alone missed 26 measured band gaps by 0.3 eV on average (by 14% in the median) and by 0.8 at worst, and was too wide in 6 and too narrow in 20. It lay from 0.19 eV below to 0.78 eV above the 14 measured optical gaps, which excitons can lower, and differed from them by 7% in the median. Spin–orbit coupling was included in those tests."}, "notes": ["For the gap with spin–orbit coupling, each band edge is moved as the coupling moves it in r²SCAN.", "Excitons absorb light below this gap: by some tens of meV in a covalent semiconductor, by up to several tenths of an eV in an oxide, and by 1 to 4 eV where molecular ions or separate groups, such as NO₂⁻ or VO₄³⁻, hold them.", "Coordinates of k are in the reciprocal axes of the conventional cell."], "caution": "Some of these results are doubtful; see the notes after them.", "values": {"band_gap_eV": 2.54, "gap_type": "indirect, but nearly direct", "valence_top_at": "Γ", "conduction_bottom_at": "zone-boundary point k = (0, 1, 0)", "least_direct_gap_eV": 2.59, "least_direct_gap_at": "zone-boundary point k = (0, 1, 0)", "numerical_error_eV": 0.25, "quasiparticle_weight_at_valence_top": 0.74, "quasiparticle_weight_at_conduction_bottom": 0.79, "gap_between_the_same_states_in_r²SCAN_eV": 1.47, "gap_between_the_same_states_with_bare_exchange_eV": 9.5, "band_gap_with_spin_orbit_eV": 2.51, "least_direct_gap_with_spin_orbit_eV": 2.57}, "structure": {"cell": {"a": 3.881, "b": 12.866, "c": 10.539}, "sites": [["Ca", "4c", 0, 0.2316, 0.25], ["Y", "4a", 0, 0, 0], ["Cu", "4c", 0, 0.5242, 0.25], ["Se", "4c", 0, 0.9058, 0.25], ["S", "8f", 0, 0.3651, 0.5788]], "relaxed_in": "r²SCAN", "starting_structure": "a calculated one from the Open Quantum Materials Database"}, "ground_state": {"method": "r²SCAN", "program": "dft", "energy_above_hull_meV_per_atom": 11, "band_gap_eV": 1.46, "magnetic_order": "none"}, "notes_on_the_results": {"notes": ["Other k-points, in another valley or along a flat band, lie so near an edge in energy that whether the gap is direct is too close to tell. Taken at face value, the valence band is 0.05 eV lower at the zone-boundary point k = (0, 1, 0) than at Γ.", "On 48 k-points, with the screening and the empty bands cut off at 100 eV, G₀W₀'s gap is an unconverged 2.21 eV between the final edge states. Extrapolating the mesh, from 24 and 48 points, changes that by +0.01 eV. The DFT code's own correction for the incomplete basis, taken from two further runs on that finer mesh, one without it and one with it and with the program's own choice of bands and screening cutoff, changes it by +0.32 eV. The numerical error is about ±0.25 eV, mostly from the basis. The basis's share of that error isn't measured for this crystal, but is taken as 40% of the correction, and at least 0.25 eV.", "The compact d levels of Cu converge very slowly with the basis in GW, so where they form a band edge, the gap rests on the DFT code's correction for that basis, and may be off by a few tenths of an eV.", "As is usual, this G₀W₀ takes only the self-energy's diagonal, and linearises the quasiparticle equation. The weights Z are from the runs without the basis correction.", "The DFT code gives the quasiparticle levels and their correction for the basis, and our own scripts extrapolate them in k-points and interpolate them onto a denser mesh of k-points."]}, "run_times": {"this_property": ["G₀W₀@r²SCAN quasiparticle energies with their ground state, 2 runs (12 atoms, 665 bands, 100 eV screening cutoff): 37 s (24 k-points) and 84 s (48 k-points) on 16 vCPUs (Intel Xeon).", "r²SCAN single point with band energies (12 atoms, 48 k-points, bands at 14 k-points): 22 s on 4 vCPUs (Intel Xeon).", "G₀W₀@r²SCAN quasiparticle energies without the basis correction, with their ground state (12 atoms, 48 k-points, 665 bands, 100 eV screening cutoff): 5.4 min on 4 vCPUs (Intel Xeon).", "G₀W₀@r²SCAN quasiparticle energies with the basis correction, with their ground state (12 atoms, 48 k-points, 406 bands, 100 eV screening cutoff): 4.8 min on 4 vCPUs (Intel Xeon).", "r²SCAN+SOC single point with band energies (12 atoms, 48 k-points, with a search for the band edges over many further k-points): 12 s on 16 vCPUs (AMD EPYC).", "Together these used 77 vCPU-minutes."]}}